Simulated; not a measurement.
{"formula": "Na3MoO4Cl", "space_group": "P4/nmm", "property": "an insulator's quasiparticle gap, as photoemission measures it", "method": {"name": "a repeat of G₀W₀, starting from the crystal as relaxed in r²SCAN", "program": "VASP 6.6.1", "settings": {"start": "r²SCAN"}, "as_run": ["G₀W₀ was repeated only on a coarser k-mesh and with the smaller bases, with no estimate of the repeat's own error. The corrections for finer meshes and for the largest basis are our DFT code's in both results, and are unchecked."], "by_quantity": ["band gap, least direct gap: G₀W₀ from r²SCAN"], "the_first_calculation_in_general": "One step of many-body perturbation theory corrects a starting functional's band edges for screened exchange and correlation. Excitons, phonons and spin–orbit coupling, which usually lower absorption edges, are left out. Started from r²SCAN it averaged 0.1 eV above 24 simple solids' measured gaps, and started from HSE06 0.3, scattering by 0.2. From r²SCAN, shallow filled d levels left gaps too narrow, by 1.4 eV in CuCl and 0.5 in ZnO, probably partly because our basis is incomplete. Our DFT code calculates the quasiparticle levels. Our own scripts extrapolate them in plane waves and k-points, interpolate the corrections onto the crystal's denser bands, and for heavy atoms may estimate spin–orbit coupling from its effect in r²SCAN."}, "notes": ["VASP repeated G₀W₀ from r²SCAN on the ground state's structure, with its own PAW files, on 8 k-points. VASP also repeated the runs that extrapolate the basis, up to a cutoff of 165 eV in the screening, on a coarse mesh. The corrections for finer meshes and higher cutoffs are our DFT code's."], "caution": "Some of these results are doubtful; see the notes after them.", "structure": {"origin_choice": 2, "cell": {"a": 7.456, "c": 5.304}, "sites": [["Na", "2c", 0.25, 0.25, 0.3566], ["Na", "4d", 0, 0, 0], ["Mo", "2b", 0.75, 0.25, 0.5], ["O", "8i", 0.25, 0.5602, 0.299], ["Cl", "2c", 0.25, 0.25, 0.8415]], "relaxed_in": "r²SCAN", "starting_structure": "a measured one from the Crystallography Open Database"}, "values": {"band_gap_by_G₀W₀_from_r²SCAN_in_eV": 7.49, "least_direct_gap_by_G₀W₀_from_r²SCAN_in_eV": 7.51, "excess_of_the_least_direct_gap_over_the_band_gap_by_G₀W₀_from_r²SCAN_in_eV": 0.02}, "notes_on_the_results": {"notes": ["Band gap by G₀W₀: 7.49 eV with VASP's runs in place of those of our DFT code, against 7.57 from our DFT code alone. The least direct gap is 7.51 eV, against 7.59.", "G₀W₀ was repeated only on a coarser k-mesh and with the smaller bases, with no estimate of the repeat's own error. The corrections for finer meshes and for the largest basis are our DFT code's in both results, and are unchecked."]}, "run_times": {"this_calculation": ["VASP, G₀W₀@r²SCAN quasiparticle energies with their ground state, 3 runs (18 atoms): from 2.9 min (2 k-points, 800 bands, 105 eV screening cutoff) to 15 min (8 k-points, 736 bands, 100 eV screening cutoff) on 16 vCPUs (AMD EPYC), summing to 24 min.", "VASP, G₀W₀@r²SCAN quasiparticle energies with their ground state (18 atoms, 2 k-points, 1,500 bands, 165 eV screening cutoff): 9.6 min on 60 vCPUs (AMD EPYC).", "Together these used 16 vCPU-hours."]}}